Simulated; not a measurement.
{"formula": "CsRe3S4Br2", "space_group": "P2_1/c", "property": "relaxed structure and formation energy", "method": {"name": "r²SCAN+rVV10", "program": "our DFT code"}, "notes": ["A learned potential took the relaxation's first steps, and DFT finished it. No distortion of lower symmetry was looked for, except any that an order of spins or orbitals brings, so the crystal may be unstable against one.", "The values with spin–orbit coupling rest on a further run, with no atom moved. All the others leave it out. In our tests on six compounds, our DFT code and VASP differed by 0.01 eV per atom on average in the coupling's effect on the formation energy.", "The hull is built from a list of measured and predicted phases of these elements, in the same method. Most of those were relaxed by a learned potential and then loosely by DFT, which in a few left the potential's cell as it was.", "In our tests the cohesive energies of 22 transition metals missed by 0.4 eV per atom on average, and a compound carries its elements' errors in proportion.", "A label such as Re1 counts that element's sites, in the structure's order.", "Our list of phases has no other structure of this formula, so none was compared.", "The gap in r²SCAN+rVV10 is typically 20 to 30% too narrow, by our tests."], "structure": {"cell": {"a": 6.374, "b": 18.376, "c": 9.81, "beta": 114.3}, "sites": [["Cs", "4e", 0.0524, 0.1913, 0.0632], ["Re", "4e", 0.1411, 0.5818, 0.1058], ["Re", "4e", 0.1761, 0.0586, 0.6578], ["Re", "4e", 0.2175, 0.0061, 0.4253], ["S", "4e", 0.0911, 0.5264, 0.3145], ["S", "4e", 0.1717, 0.6225, 0.8811], ["S", "4e", 0.2362, 0.1342, 0.4761], ["S", "4e", 0.499, 0.017, 0.3104], ["Br", "4e", 0.3253, 0.6992, 0.2431], ["Br", "4e", 0.4145, 0.141, 0.874]], "relaxed_in": "r²SCAN+rVV10", "before_relaxation": {"source": "a measured one from the Crystallography Open Database", "space_group": "P2_1/c", "cell": {"a": 6.366, "b": 18.448, "c": 9.899, "beta": 114.3}, "sites": [["Cs", "4e", 0.0509, 0.1902, 0.0591], ["Re", "4e", 0.1409, 0.5817, 0.1061], ["Re", "4e", 0.1759, 0.0587, 0.6571], ["Re", "4e", 0.2203, 0.0058, 0.4268], ["S", "4e", 0.089, 0.5261, 0.3122], ["S", "4e", 0.1741, 0.6225, 0.8844], ["S", "4e", 0.238, 0.1336, 0.4772], ["S", "4e", 0.4987, 0.0168, 0.31], ["Br", "4e", 0.3235, 0.6982, 0.2443], ["Br", "4e", 0.4132, 0.1405, 0.8715]]}}, "values": {"formation_energy_eV_per_atom": -0.955, "energy_above_hull_meV_per_atom": 0, "cohesive_energy_eV_per_atom": 4.96, "band_gap_eV": 2.04, "gap_is_direct": false, "least_direct_gap_eV": 2.15, "density_g_per_cm3": 6.21, "volume_Å3_per_atom": 26.18, "magnetic_order": "none", "formation_energy_with_spin_orbit_eV_per_atom": -0.928, "band_gap_with_spin_orbit_eV": 1.95, "least_direct_gap_with_spin_orbit_eV": 2.07, "dimensions_of_bonding": 3, "is_polar": false, "nearest_neighbours_Å": {"Re–S": 2.39, "Re–Br": 2.54, "Cs–S": 3.52}, "neighbours": {"Cs": "6 S at 3.52 to 4.31 Å and 6 Br at 3.59 to 4.28 Å [1 more S at 4.74 Å]", "Re1 and Re2": "4 S at 2.40 to 2.42 Å, 1 Br at 2.54 to 2.56 Å and 4 Re at 2.58 to 2.62 Å", "Re3": "5 S at 2.39 to 2.51 Å and 5 Re (1 at 2.58, 3 at 2.59 and 1 at 3.29 Å)", "S1": "3 Re (1 at 2.39, 1 at 2.40 and 1 at 2.42 Å) and 1 Cs at 3.52 Å", "S2 and S3": "3 Re at 2.40 to 2.41 Å and 2 Cs at 3.63 to 4.18 Å", "S4": "4 Re (2 at 2.41, 1 at 2.49 and 1 at 2.51 Å) and 1 Cs at 4.31 Å", "Br1": "1 Re at 2.56 Å and 3 Cs (1 at 3.59 and 2 at 3.63 Å)", "Br2": "1 Re at 2.54 Å and 3 Cs (1 at 3.63, 1 at 3.82 and 1 at 4.28 Å)"}, "lowest_mixture_of_other_formulas": [{"formula": "CsRe6S8Br3", "space_group": "P2_1/c", "share_of_atoms": 0.675, "formation_energy_eV_per_atom": -0.816, "structure_is_from": "the Materials Project"}, {"formula": "Cs5Re6S8Br7", "space_group": "R3c", "share_of_atoms": 0.325, "formation_energy_eV_per_atom": -1.218, "structure_is_by_analogy": true}], "energy_above_that_mixture_meV_per_atom": -8}, "measured": ["Measured at an unlisted temperature: a = 6.366 Å, b = 18.448 Å, c = 9.899 Å and β = 114.30° (Solid State Sciences 6, 109, 2004; COD 1529158). The relaxed volume is 1.2% smaller. In the measured cell, the relaxed fractional coordinates put every atom within 0.05 Å of its measured place.", "Measured: volume 26.49 Å³/atom (diffraction)."], "notes_on_the_results": {"notes": ["Through their 4 S and 1 Br, Re1 and Re2 each share edges with 4 Re, and a corner with 1 Re (Re–S–Re 130°). Through its 5 S, Re3 shares edges with 5 Re, and corners with 2 Re (Re–S–Re 130°). That count leaves out Cs.", "The formation energy is relative to bcc Cs, hcp Re, orthorhombic S₈ and solid Br₂.", "The relaxed crystal is itself among the listed phases, one from the Materials Project, and the Materials Project or the COD lists a sample in its space group.", "No moments survive from a start with parallel spins.", "The band gap is indirect, from a point near k = (0.14, 0.42, −0.34) to the zone-boundary point k = (0.5, 0.5, −0.5). The least direct gap lies at a point near k = (0.44, 0.08, −0.46). Here k is in the reciprocal axes of the conventional cell."], "on_the_method": {"known_error": "On compounds with a large volume per atom in our tests, it missed measured formation enthalpies by 0.06 eV per atom and volumes by 1.7% on average. Its competing phases and elements may have used any of our builds. Put on one zero, their energies agreed within 0.13 meV per atom in nine of ten, but about one magnetic run in fifty ended in another state."}}, "run_times": {"relaxation_and_ground_state": ["The learned potential PET-MAD, first guess at the structure, which DFT may not use (40 atoms): 17 s on 4 vCPUs (Intel Xeon).", "Our DFT code, r²SCAN+rVV10 single point, 2 runs (40 atoms): 20 s (10 k-points, spin-polarised) and 21 s (48 k-points) on 16 vCPUs (AMD EPYC).", "Our DFT code, r²SCAN+rVV10 single point (40 atoms, 6 k-points): 24 s on 4 vCPUs (AMD EPYC).", "Our DFT code, r²SCAN+rVV10 relaxation (40 atoms, 10 k-points, 6 steps): 29 s on 16 vCPUs (AMD EPYC).", "Our DFT code, r²SCAN+rVV10 single point with band energies, 3 runs (40 atoms, 10 k-points): from 29 s (bands at 31 k-points) to 43 s (bands at 44 k-points) on 16 vCPUs (AMD EPYC), summing to 1.7 min.", "Our DFT code, r²SCAN+rVV10+SOC single point with band energies (40 atoms, 6 k-points, bands at 15 k-points): 46 s on 16 vCPUs (AMD EPYC).", "Together these used 61 vCPU-minutes."]}}